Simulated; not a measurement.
{"formula": "FeAuI4", "space_group": "I-4", "property": "electric field gradients and quadrupole couplings", "method": {"name": "r²SCAN+U+rVV10 (U = 2.5 eV on Fe)", "program": "dft", "known_error": "These runs use the DFT code's usual PAW data, as the ground state did."}, "notes": ["The gradients are for atoms at rest. Vzz is the tensor's principal value of largest size. A coupling is the size of eQVzz/h, for the isotope's tabulated quadrupole moment Q (Stone, IAEA, INDC(NDS)-0833, 2021).", "Spin–orbit coupling is left out, which can move the gradients at and beside Au and I. In our tests it moved some heavy elements' by next to nothing, and Bi's in Bi₂Se₃ by over half.", "The gradients are those of the magnetic state, whose order, uneven filling of the orbitals or slight distortion can give a site a gradient or an asymmetry that the structure's symmetry forbids. Where it makes a site's atoms differ, the largest is given. An NQR line leaves out the hyperfine field of that order, which would split it.", "The remaining notes are on the crystal's structure and ground state.", "In our tests on five chlorides and bromides, the gap in r²SCAN with a U was up to 1.5 eV too narrow.", "With spin–orbit coupling a gap in r²SCAN+U+rVV10 is usually too narrow, so it needn't be nearer the real one than the gap without.", "r²SCAN+U+rVV10 can choose the wrong magnetic order, or give one to a crystal that really has none."], "values": {"sites": {"Fe": {"Vzz_1e21_V_per_m2": 2.08, "asymmetry": 0.0}, "Au": {"Vzz_1e21_V_per_m2": -0.126, "asymmetry": 0.0, "Vzz_axis": "along c", "isotope": "197Au", "quadrupole_coupling_size_MHz": 1.67, "highest_NQR_line_MHz": 0.835}, "I": {"Vzz_1e21_V_per_m2": -33.7, "asymmetry": 0.71, "isotope": "127I", "quadrupole_coupling_size_MHz": 561, "highest_NQR_line_MHz": 156}}}, "structure": {"cell": {"a": 6.129, "c": 11.67}, "sites": [["Fe", "2a", 0, 0, 0], ["Au", "2c", 0, 0.5, 0.25], ["I", "8g", 0.2287, 0.2643, 0.8784]], "relaxed_in": "r²SCAN+U+rVV10 (U = 2.5 eV on Fe)", "starting_structure": "a calculated one, made by putting other elements into a structure from the Materials Project or the Crystallography Open Database and relaxing it with the learned potential PET-OMat"}, "ground_state": {"method": "r²SCAN+U+rVV10", "program": "dft", "energy_above_hull_meV_per_atom": 104, "magnetic_order": "antiferromagnetic"}, "notes_on_the_results": {"notes": ["By Löwdin's projections in the DFT code, Au's d orbitals hold 9.84 electrons, and dxy + dx²−y² − (dxz + dyz)/2 − dz² is −0.02, with z along the axis of Vzz. These counts move charge from anions to cations, so they compare only between sites with like neighbours, and to about 0.03 electron. A positive imbalance makes Vzz more positive, but uneven p orbitals, which aren't counted, often outweigh it.", "The gradient at Au is less sure than the known error says. Those of linear gold(I) were 11 to 38% too small, and those of square-planar gold(III) up to 1.9 mm/s off, most of all where the measured one is near zero."]}, "run_times": {"this_property": ["r²SCAN+U+rVV10 single point with electric field gradients (12 atoms, 100 k-points, spin-polarised): 98 s on 4 vCPUs (Intel Xeon).", "r²SCAN+U+rVV10 single point (12 atoms, 100 k-points, spin-polarised): 47 s on 16 vCPUs (Intel Xeon).", "Together these used 19 vCPU-minutes."]}}